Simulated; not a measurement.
{"property": "adsorption energy", "adsorbate": "SiMe3(OMe)", "adsorbate_name": "methoxytrimethylsilane", "adsorbate_formula": "C4H12OSi", "surface": "bare Cu₂O(111)", "series": ["Adsorption of trimethylsilyl compounds, Me3SiX, on bare Cu₂O(111), changing the group X", "Adsorption of SiMe3(OMe) on bare oxides, changing the oxide"], "definition": "The energy of the slab with one adsorbate, less those of the relaxed clean slab and the free adsorbate, so that a negative one means binding. It has no zero-point, thermal or spin–orbit term.", "method": "Plane-wave PAW DFT, with a dipole correction and Gaussian smearing of 0.01 eV, extrapolated to none. r²SCAN+rVV10 relaxed the slabs at a cutoff of 570 eV with the Γ point. rev-vdW-DF2, RPBE-D3, HSE06-D3 and ωB97M-V are self-consistent single points on those structures, at 510 eV (570 for ωB97M-V). D3 is the dftd3 library's, with zero damping for RPBE and Becke–Johnson damping for HSE06. The free adsorbate is in a box, at Γ, relaxed from a conformer that the learned potential OrbMol chose. The DFT code's cutoffs are the middle of a smooth edge, and its single points have its search for lower electronic states. The slab's runs have no spin, and that with the adsorbate was tested for a magnetic state.", "slab": "The slab was cut from the bulk crystal, with 4 trilayers, of which the lowest 2 are held. Its back is bare and relaxed. Its cell has 32 O and 64 Cu, and one adsorbate on one side, which is 0.81 per nm².", "search": "The learned potential PET-MAD with D3 and another learned potential proposed poses from 240 starts and 48 further moves. DFT took a few steps in 10 trials, and went on to relax 5. The search was for the whole molecule, and didn't look for its reactions, whose products may lie much lower. Starts were put in contact, so a barrier may lie between the gas and a structure here.", "known_errors": "Against 25 measured energies of small molecules on bare MgO, TiO₂ and ZnO, r²SCAN+rVV10 passed our check. It missed them by 0.12 eV on average (20% of their mean), always binding too strongly, and changes between like cases by 0.08 eV (23%). The other methods' errors in the energies were 9% in rev-vdW-DF2, 17% in RPBE-D3, 24% in HSE06-D3 and 19% in ωB97M-V. None of those adsorbates had Si, so this case counts as unchecked. In 76 adsorptions of molecules on silicon and, less often, its oxide and nitride, mostly weak ones, the mean differences from our values corrected to CCSD(T) were 8% (0.05 eV) for r²SCAN+rVV10, 10% for rev-vdW-DF2, 12% for ωB97M-V, 15% for RPBE-D3 and 17% for HSE06-D3. In 70 random cases, two searches that were at least as thorough as this one differed by over 0.05 eV in five (by up to 1.2 eV, or about 50%), and in a sixth only one of them found a minimum with the molecule whole. So a lower structure is missed in a few per cent or more. In 25 cases, 1.3 to 2 times the area moved the energy by 0.02 eV on average (1%), and 0.19 at most. In 27 cases on nine crystalline faces, a slab half as thick again moved it by 0.01 eV on average (1%) and 0.08 at most, but on rutile TiO₂(110) the thickness moved it by up to 0.3 eV (12%).", "notes": ["This is the stoichiometric face, whose singly bonded Cu have sunk sideways, 1.6 Å from their sites, and move easily. A face without them may be more stable, and wasn't tried.", "Relaxed again without the adsorbate, the slab ended 0.11 eV below its first form in r²SCAN+rVV10, and the energies count from that lower one. The search was then made again on the lowered slab, and its counts are of that second one."], "adsorption_energy_eV": {"r²SCAN+rVV10": -1.24, "rev-vdW-DF2": -1.01, "RPBE-D3": -1.27, "HSE06-D3": -1.38, "ωB97M-V": -1.38}, "agreement": "The 5 functionals agree on the sign. They span 0.37 eV, or 30% of r²SCAN+rVV10's value.", "log10_of_the_desorption_rate_per_s": {"about": "Only an estimate, which takes the binding energy for the barrier. Its prefactor of 1e16 per second is assumed, and could be off by two or three powers of ten. Each 0.1 eV of error in the energy is about another, and r²SCAN+rVV10 mostly binds too strongly, so the true rate is probably higher, and may lie outside the range. A reaction may come first.", "150 °C": {"r²SCAN+rVV10": 1, "range_over_the_functionals": [0, 4]}, "300 °C": {"r²SCAN+rVV10": 5, "range_over_the_functionals": [4, 7]}}, "in_r²SCAN+rVV10": {"geometry": {"about": "A bond here is a distance within 0.4 Å of the sum of two covalent radii, or 0.3 Å with H.", "binding": "Its O is bonded to 1 Cu of the surface.", "bonds_to_the_surface": {"adsorbate O (which had bonds to 1 C and 1 Si) to surface Cu (which had bonds to 1 O)": {"ang": [1.95], "bond_index_ICOBI": [0.24]}}, "height_of_its_lowest_O_over_the_outermost_O_ang": 1.53, "its_most_changed_bonds_free_and_adsorbed_ang": {"Si–O": [[1.653, 1.717]], "C–O": [[1.413, 1.451]], "Si–C": [[1.868, 1.848], [1.858, 1.855], [1.868, 1.865]]}, "angles_free_and_adsorbed_deg": {"at its bonded O": [[122.8], [113.8]]}, "largest_move_in_the_slab_but_for_H_ang": {"Cu": 0.9}, "shortest_distance_to_its_periodic_images_ang": 6.79}, "parts_of_the_energy_eV": {"straining_the_slab": 0.42, "straining_the_adsorbate": 0.16, "joining_the_two_in_those_shapes": -1.82}, "rVV10's_term_within_the_whole_eV": -0.44, "bader_charges_e": {"net_on_the_adsorbate's_atoms": 0.05, "at_its_closest_bonds_before_and_after": {"adsorbate O (which had bonds to 1 C and 1 Si)": [-1.42, -1.36], "surface Cu (which had bonds to 1 O)": [0.33, 0.58]}}, "dipole_of_the_free_adsorbate_debye": 0.98, "shift_of_the_vacuum_level_on_adsorption_eV": -0.96, "other_relaxed_structures": [{"binding": "1 of its C is bonded to 1 Cu of the surface; 1 of its H is bonded to 1 Cu of the surface.", "closest_bonds": ["adsorbate C (which had bonds to 3 H and 1 Si) to surface Cu (which had bonds to 1 O), 2.24 Å", "adsorbate H (which had bonds to 1 C) to surface Cu (which had bonds to 1 O), 1.90 Å"], "energy_from_the_same_zero_eV": -0.93}], "structure": {"about": "In Å, from the slab's nearest atom, with z along the outward normal.", "cell_ang": [[11.965, 0.0, 0.0], [-5.982, 10.362, 0.0], [0.0, 0.0, 30.0]], "adsorbate": ["Si 0.99 0.40 3.19", "C 2.16 -0.97 3.62", "H 2.89 -0.63 4.37", "H 2.70 -1.29 2.73", "H 1.65 -1.84 4.04", "C 1.88 1.92 2.61", "H 1.19 2.67 2.23", "H 2.40 2.34 3.48", "H 2.64 1.71 1.85", "C -0.13 0.88 4.60", "H 0.45 1.40 5.35", "H -0.62 0.04 5.09", "H -0.91 1.57 4.25", "C -0.81 -1.35 2.32", "O -0.03 -0.20 1.94", "H -0.90 -1.40 3.41", "H -0.33 -2.26 1.96", "H -1.81 -1.26 1.89"], "nearest_atoms_of_the_slab": ["Cu 0.00 0.00 0.00", "O 2.90 -1.56 0.33", "O -3.45 -2.25 0.40", "O 2.76 1.95 -0.63", "O -0.56 2.96 0.45", "Cu 1.01 2.50 -0.37", "Cu -1.88 -2.80 -0.32", "Cu 2.81 0.11 -0.34", "O -0.13 -3.34 -0.61", "Cu 1.41 -2.36 -0.32", "Cu -3.62 -0.58 -0.28", "Cu 4.31 2.87 -0.24", "Cu -0.15 -5.13 -0.17", "Cu 4.17 -2.70 -0.25", "Cu -0.68 4.63 -0.24", "Cu -2.04 2.14 -0.14", "O -0.43 0.02 -1.82"]}}, "orbital_levels_from_the_vacuum_eV": {"about": "A thin slab's edges differ from a thick crystal's, and may be those of either face. An empty level within 1.2 eV of the vacuum is left out.", "r²SCAN+rVV10": {"free_adsorbate": {"highest_filled": -6.44}, "clean_slab_on_the_mesh": {"highest_filled": -5.04, "lowest_empty": -4.18}, "with_the_adsorbate_on_the_mesh": {"highest_filled": -4.08, "lowest_empty": -3.17, "shares_of_those_on_the_adsorbate": [0.0, 0.01]}}, "HSE06": {"free_adsorbate": {"highest_filled": -7.24}, "clean_slab_on_the_mesh": {"highest_filled": -5.63, "lowest_empty": -3.61}, "with_the_adsorbate_on_the_mesh": {"highest_filled": -4.74, "lowest_empty": -2.66, "shares_of_those_on_the_adsorbate": [0.0, 0.01]}}}, "runs_below": "They are those on the slab with its adsorbate, and any that ran out of memory. The references' had like inputs, and are left out with their warnings. The first steps were stopped after six on purpose, which the DFT code can call a failure.", "run_times": ["relaxations with a learned potential, and not DFT, 2 runs (114 atoms): 43 to 44 s each on one shared H100.", "search for poses with the learned potential PET-MAD-S 1.6.0 and D3, 2 runs (114 atoms): 988 to 1,390 s each on 16 vCPUs (AMD EPYC, Intel Xeon).", "r²SCAN+rVV10 first steps from several poses in the DFT code, 6 runs (114 atoms): 199 to 2,269 s each on 8 vCPUs (AMD EPYC, Intel Xeon).", "r²SCAN+rVV10 relaxation, 10 runs (114 atoms): 84 to 2,008 s each on 8 vCPUs (AMD EPYC, Intel Xeon).", "run in the DFT code that needed more memory, 4 runs: 247 to 1,041 s each on 8 vCPUs (AMD EPYC, Intel Xeon).", "r²SCAN+rVV10 single point, 3 runs (114 atoms): 259 to 1,068 s each on 16 vCPUs (Intel Xeon).", "r²SCAN+rVV10 single point, 2 runs (114 atoms): 264 to 650 s each on 8 vCPUs (AMD EPYC).", "rev-vdW-DF2 and RPBE single points (114 atoms): 147 s on 8 vCPUs (Intel Xeon).", "HSE06 single point (114 atoms): 860 s on 8 vCPUs (Intel Xeon).", "ωB97M-V single point (114 atoms): 1,256 s on 16 vCPUs (AMD EPYC)."]}